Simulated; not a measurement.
{"formula": "Rb4PuO5", "space_group": "I4/m", "property": "relaxed structure and formation energy", "method": {"name": "r²SCAN", "program": "dft", "known_error": "On compounds of Pa to Cm in our tests, with or without rVV10, it missed over 50 measured formation enthalpies by 0.07 to 0.08 eV per atom and 147 volumes by 2.2% on average."}, "notes": ["A learned potential took the relaxation's first steps, and DFT finished it. No distortion of lower symmetry was looked for, except any that an order of spins or orbitals brings, so the crystal may be unstable against one.", "The hull is built from a list of measured and predicted phases of these elements, in the same method. Most of those were relaxed by a learned potential and then loosely by DFT, which in a few left the potential's cell as it was.", "In our tests the cohesive energies of Th to Cm missed by up to 1 eV per atom.", "The density takes Pu's mass number as 244.", "A label such as O1 counts that element's sites, in the structure's order.", "The formation energy is relative to bcc Rb, distorted δ-Pu (not its usual form, antiferromagnetic in r²SCAN, unlike the real metal) and O₂ molecules.", "A partly filled 5f shell has several states in r²SCAN, and a calculation can end in one that is up to 0.1 eV per atom above the lowest, with another gap and another ranking of the magnetic orders.", "The moments on plutonium are the spins alone, without the orbital moment, which opposes the spin and is usually as large or larger. The real moments on plutonium, and their order, may be quite different, or they may vanish.", "Plutonium has no stable isotope, so this crystal is radioactive.", "Whether the band gap is direct is left open, since the calculated cell, of 20 atoms, is nearly 2 copies of a smaller one, whose bands it folds together. r²SCAN puts the filled 5f levels of plutonium too high and the empty ones too low, so the real gap may be much wider than r²SCAN's, as it was by 1.5 to 2 eV in our tests of three dioxides.", "r²SCAN can choose the wrong magnetic order, or give one to a crystal that really has none."], "caution": "Some of these results are doubtful; see the notes after them.", "values": {"formation_energy_eV_per_atom": -2.135, "energy_above_hull_meV_per_atom": 2, "cohesive_energy_eV_per_atom": 4.18, "band_gap_eV": 1.07, "density_g_per_cm3": 4.74, "volume_Å3_per_atom": 23.32, "magnetic_order": "ferromagnetic", "kind_of_order_is_decided_in_this_method": false, "net_moment_μB_per_formula_unit": 2.0, "dimensions_of_bonding": 3, "is_polar": false, "nearest_neighbours_Å": {"Pu–O": 2.02, "Rb–O": 2.8}, "neighbours": {"Rb": "6 O at 2.80 to 2.99 Å", "Pu": "6 O (4 at 2.02 and 2 at 2.21 Å) [PuO₆ octahedron]", "O1": "2 Pu at 2.21 Å (180° apart) and 4 Rb at 2.80 Å", "O2": "1 Pu at 2.02 Å and 5 Rb (1 at 2.85, 2 at 2.95 and 2 at 2.99 Å)"}, "shortest_distances_of_other_pairs_Å": {"Rb–Pu": 3.57, "Rb–Rb": 3.81}, "lowest_mixture_of_other_formulas": [{"formula": "Rb5PuO6", "space_group": "C2/m", "share_of_atoms": 0.8, "formation_energy_eV_per_atom": -2.052, "structure_is_from": "Alexandria"}, {"formula": "Rb2PuO3", "space_group": "C2/m", "share_of_atoms": 0.2, "formation_energy_eV_per_atom": -2.475, "structure_is_by_analogy": true}], "energy_above_that_mixture_meV_per_atom": 2}, "structure": {"cell": {"a": 10.264, "c": 4.427}, "sites": [["Rb", "8h", 0.2459, 0.4012, 0], ["Pu", "2a", 0, 0, 0], ["O", "2b", 0, 0, 0.5], ["O", "8h", 0.0761, 0.1815, 0]], "relaxed_in": "r²SCAN", "before_relaxation": {"source": "a guess, made by putting other elements into another crystal's structure, and relaxing or resizing it with learned potentials", "space_group": "I4/m", "cell": {"a": 10.346, "c": 4.416}, "sites": [["Rb", "8h", 0.248, 0.4008, 0], ["Pu", "2a", 0, 0, 0], ["O", "2b", 0, 0, 0.5], ["O", "8h", 0.0774, 0.178, 0]]}}, "notes_on_the_results": {"notes": ["Through its 6 O, Pu shares corners with 2 Pu (Pu–O–Pu 180°). That count leaves out Rb.", "Another structure of this formula, one from Alexandria in space group I4, lies 18 meV per atom above the crystal.", "The relaxed crystal is itself among the listed phases, one built by analogy with a form of Tl₄PuO₅.", "The magnetic order is undecided, since an order that lay near or below parallel spins in rougher runs has no final run on this structure.", "A distortion to a lower symmetry shifts atoms by up to 0.01 Å, which is averaged out in the structure that is given.", "A further run with spin–orbit coupling isn't counted, since we couldn't show that it has the same state of the electrons.", "The bands are those of the cell of 20 atoms that gives the energy. It is made of copies or near copies of a smaller one, of 10 atoms, but a fresh run in that ended 2.4 meV per atom higher, with a gap of 0.67 eV on its own k-mesh. Such a difference can come from another state of the electrons, from a slight distortion that is lost, or from the k-mesh.", "A further start on the same structure and k-points, with the DFT code's light search for a lower state, ended at the same energy. That search tries few states, and is no full test of this one's stability, so there may be a lower one, with other bands."]}, "run_times": {"relaxation_and_ground_state": ["The learned potential PET-OMat, first guess at the structure, which DFT may not use (10 atoms): 9 s on 4 vCPUs (AMD EPYC).", "r²SCAN single point, 9 runs: from 12 s (10 atoms, 81 k-points, light settings) to 42 s (10 atoms, 96 k-points, spin-polarised, light settings) on 4 vCPUs (Intel Xeon), summing to 4.1 min.", "r²SCAN single point, 14 runs (spin-polarised): from 11 s (20 atoms, 40 k-points, light settings) to 8.1 min (10 atoms, 192 k-points) on 16 vCPUs (Intel Xeon), summing to 16 min.", "r²SCAN relaxation, 3 runs (spin-polarised): from 52 s (10 atoms, 160 k-points, 6 steps) to 7.4 min (20 atoms, 48 k-points, 7 steps) on 16 vCPUs (Intel Xeon), summing to 11 min.", "r²SCAN single point with band energies, 3 runs (spin-polarised): from 18 s (10 atoms, 72 k-points, bands at 15 k-points) to 2.9 min (20 atoms, 96 k-points, bands at 68 k-points) on 16 vCPUs (Intel Xeon), summing to 5.2 min.", "r²SCAN+SOC single point with band energies, 2 runs (10 atoms, 72 k-points): 1.8 min (bands at 15 k-points) and 9.6 min (with a search for the band edges over many further k-points) on 16 vCPUs (Intel Xeon).", "r²SCAN single point with a light search for a lower state (20 atoms, 96 k-points, spin-polarised): 2.2 min on 16 vCPUs (Intel Xeon).", "Together these used 13 vCPU-hours."]}}